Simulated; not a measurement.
{"formula": "CO2", "space_group": "P4_2/mnm", "property": "surface energy and band edges", "of": {"face": "(0 0 1)", "termination": "half a plane of CO2, with CO2 at 2.30 Å beneath it as cut"}, "method": {"name": "r²SCAN+rVV10 on a slab, with HSE06 for the band edges that are marked so", "program": "dft", "known_error": "In our tests on ten faces, ionisation energies were on average 0.4 eV off in HSE06 and 0.8 in r²SCAN, and up to 1.1 and 1.7 too low (MgO), and seven faces' affinities 0.3 and 0.4 eV off on average, and up to 0.9 and 1.2; the surface energy is untested."}, "notes": ["Layers, chains or molecules can stay where the learned potential left them, with forces under the limit, so the outer atoms' moves are unsure.", "The cut leaves half of one plane on each side, and a face that ends in a whole plane can have very different values.", "The cut breaks no bond between nearest neighbours.", "The slab is bare and stoichiometric. A learned potential (PET-OMat) chose its cut and starting positions, from which r²SCAN+rVV10 relaxed it, with its middle held. A reconstruction may have been missed.", "The remaining notes are on the crystal's structure and ground state.", "In a crystal of molecules, the gap in r²SCAN+rVV10 was typically 35 to 45% narrower than by G₀W₀ in our tests."], "caution": "Some of these results are doubtful; see the notes after them.", "structure": {"cell": {"a": 4.193, "c": 4.605}, "sites": [["C", "2a", 0, 0, 0], ["O", "4f", 0.1957, 0.1957, 0]], "relaxed_in": "r²SCAN+rVV10", "starting_structure": "a calculated one from the Open Quantum Materials Database", "slab": {"atoms": 72, "thickness_A": 27.6, "surface_cell": {"a": 4.19, "b": 8.39, "gamma": 90.0}}}, "values": {"surface_energy_J_per_m2": 0.14, "ionisation_energy_eV": 8.63, "electron_affinity_eV": 1.44, "ionisation_energy_hse06_eV": 9.44, "electron_affinity_hse06_eV": 1.01, "gap_at_face_eV": 7.19, "tensile_surface_stress_averaged_over_directions_N_per_m": 0.0, "outer_atoms_move_out_from_slab_middle_A": {"C": 0.03, "O": 0.04}}, "ground_state": {"method": "r²SCAN+rVV10", "program": "dft", "energy_above_hull_meV_per_atom": 9, "magnetic_order": "none"}, "notes_on_the_results": {"notes": ["The gap is wider than any in our tests, so the band edges may be off by more than in those.", "Another cut of this face gives 0.13 J/m².", "The remaining notes are on the crystal's structure and ground state.", "The crystal's relaxation began in space group Pnnm with 6 atoms in the primitive cell, and ended within 0.03 Å of the higher symmetry of space group P4_2/mnm.", "The crystal lies 9 meV per atom above another structure of this formula, a measured one (COD 9007643) in space group Pa-3."]}, "run_times": {"this_property": ["The learned potential PET-OMat, first guess at the structure, which DFT may not use (6 atoms): 9 s on 4 vCPUs (Intel Xeon).", "The learned potential PET-OMat, screening and relaxations of candidate slabs, 3 runs (at most 128 atoms): from 60 s (1 face) to 5.0 min (12 faces) on 16 vCPUs (Intel Xeon), summing to 7.2 min.", "r²SCAN+rVV10 relaxation in a fixed cell, 8 runs (cell with vacuum): from 31 s (42 atoms, 12 k-points, 3 steps) to 1.8 min (48 atoms, 8 k-points, 5 steps) on 16 vCPUs, summing to 7.4 min.", "r²SCAN+rVV10 single point, 7 runs (cell with vacuum): from 17 s (30 atoms, 20 k-points) to 62 s (72 atoms, 15 k-points) on 16 vCPUs (AMD EPYC), summing to 3.6 min.", "r²SCAN+rVV10 single point, 9 runs: from 4 s (6 atoms, 150 k-points) to 39 s (30 atoms, 6 k-points, cell with vacuum) on 4 vCPUs, summing to 2.5 min.", "r²SCAN+rVV10 single point with band energies, 4 runs (cell with vacuum): from 35 s (42 atoms, 20 k-points, bands at 26 k-points) to 2.3 min (72 atoms, 15 k-points, bands at 35 k-points) on 16 vCPUs, summing to 5.1 min.", "r²SCAN+rVV10 single point with band energies, 2 runs (6 atoms, bands at 1 k-point): 4 s (64 k-points) and 4 s (5×5×5 k-mesh) on 4 vCPUs (Intel Xeon).", "HSE06 single point, 5 runs: from 7 s (6 atoms, 64 k-points) to 2.6 min (48 atoms, 6 k-points, cell with vacuum) on 16 vCPUs, summing to 5.5 min.", "Together these used 7.9 vCPU-hours.", "These runs were for 4 cuts of its faces together."]}}